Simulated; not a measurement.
{"formula": "Li4Cr2(HPO4)3(PO4)", "space_group": "P1", "property": "magnetic ground state among collinear orders", "method": {"name": "r²SCAN+U (U = 1 eV on Cr)", "program": "dft", "known_error": "On oxides and halides with a U in our tests, it told rightly whether a magnet has a net moment or is an antiferromagnet in 158 of 184, missed measured ordered moments by 0.3 μB on average, and gave an order to 10 of 11 that really have none. Its competing phases and elements may have used any of our builds. Put on one zero, their energies agreed within 0.13 meV per atom in nine of ten, but about one magnetic run in fifty ended in another state."}, "notes": ["The moments are spins alone, and a site's is that within a sphere whose radius is about 0.4 of its atom's shortest bond.", "A label such as Cr1 counts that element's sites, in the structure's order.", "In our tests on oxides, the gap in r²SCAN with a U missed measured ones by 0.5 eV on average, and was about as often too wide as too narrow."], "caution": "Some of these results are doubtful; see the notes after them.", "structure": {"cell": {"a": 4.902, "b": 7.535, "c": 8.223, "alpha": 88.15, "beta": 87.83, "gamma": 74.47}, "sites": [["Li", "1a", 0, 0, 0], ["Li", "1a", 0.2248, 0.6721, 0.2588], ["Li", "1a", 0.5643, 0.5191, 0.7719], ["Li", "1a", 0.7198, 0.1577, 0.4908], ["Cr", "1a", 0.1178, 0.8314, 0.6336], ["Cr", "1a", 0.6192, 0.3361, 0.1326], ["H", "1a", 0.057, 0.3302, 0.5719], ["H", "1a", 0.2361, 0.3976, 0.7563], ["H", "1a", 0.5782, 0.855, 0.1431], ["P", "1a", 0.2441, 0.0751, 0.2838], ["P", "1a", 0.4953, 0.1014, 0.8037], ["P", "1a", 0.7372, 0.5675, 0.4592], ["P", "1a", 0.9984, 0.5968, 0.9851], ["O", "1a", 0.1264, 0.6123, 0.8115], ["O", "1a", 0.1252, 0.0298, 0.448], ["O", "1a", 0.2346, 0.4884, 0.0959], ["O", "1a", 0.2759, -0.0016, 0.838], ["O", "1a", 0.3594, 0.2885, 0.699], ["O", "1a", 0.3828, 0.8847, 0.1994], ["O", "1a", 0.4702, 0.18, 0.3008], ["O", "1a", 0.5059, 0.6711, 0.576], ["O", "1a", 0.6136, 0.5143, 0.306], ["O", "1a", 0.6137, 0.162, 0.9563], ["O", "1a", 0.7304, 0.0035, 0.6864], ["O", "1a", 0.7716, 0.4893, 0.9687], ["O", "1a", 0.852, 0.3756, 0.5608], ["O", "1a", 0.8745, 0.7855, 0.0581], ["O", "1a", 0.9727, 0.6575, 0.4302], ["O", "1a", 1.0067, 0.1755, 0.172]], "relaxed_in": "r²SCAN+U (U = 1 eV on Cr)", "starting_structure": "a calculated one from the Materials Project"}, "values": {"magnetic_order": "ferromagnetic", "kind_of_order_is_decided_in_this_method": false, "net_moment_μB_per_formula_unit": 7.0, "magnetisation_T": 0.28, "site_moments_μB": {"Cr1": 3.14, "Cr2": 2.44}, "list_of_orders": [{"order": "spins opposed in all of the Cr1–Cr1 pairs at 4.90 Å, all of the Cr1–Cr2 pairs at 5.63 Å and half at 5.68 Å", "energy_meV_per_magnetic_atom": 0.0}, {"order": "parallel spins", "energy_meV_per_magnetic_atom": 0}, {"order": "spins opposed in all of the Cr1–Cr1 pairs at 4.90 Å, all of the Cr1–Cr2 pairs at 5.63 Å and all at 5.68 Å", "energy_meV_per_magnetic_atom": 0.6}]}, "ground_state": {"method": "r²SCAN+U", "program": "dft", "energy_above_hull_meV_per_atom": 43}, "notes_on_the_results": {"notes": ["By their coarse meshes of k-points, the list's energies can be several meV off.", "The lowest orders that were compared lie within 1 meV per magnetic atom of each other, so in this method the crystal would order only below about 10 K, if at all, unless other pairs of spins couple more strongly.", "Started from a learned potential's guess instead, DFT relaxes the crystal into another form, with space group P1 and 10.11 Å³ per atom, which is 6 meV per atom lower, and which the energy above the hull doesn't count. That form is ferromagnetic, with moments of up to 3.14 μB within atomic spheres.", "The magnetic order is undecided, since the lowest states are too close to rank with confidence. One of them has opposed spins and no net moment, and the values are for another.", "This is the lowest state found from 16 collinear starts. The list's distances and energies, per Cr, are from rougher runs with fewer k-points, on the structure relaxed from parallel spins. With the full k-points, and relaxed only where that promised a gain, the best other state lies within 0.1 meV per Cr of it. The list leaves out further states, from +0.9 up.", "The electrons with a U may settle in several states, and this is the lowest that a search found in this cell."]}}